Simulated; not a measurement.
{"formula": "C8H16N6S2", "space_group": "C2/c", "property": "band gap", "method": {"name": "HSE06, without phonons or spin–orbit coupling, but for the values that name the coupling", "program": "dft", "known_error": ""}, "notes": ["Coordinates of k are in the reciprocal axes of the conventional cell."], "values": {"band_gap_eV": 2.67, "gap_type": "indirect", "valence_top_at": "zone-boundary point k = (1, 0, 0)", "conduction_bottom_at": "zone-boundary point k = (0.5, 0.5, 0)", "least_direct_gap_eV": 2.81, "least_direct_gap_at": "zone-boundary point k = (0.5, 0.5, 0)", "band_gap_with_spin_orbit_eV": 2.67}, "structure": {"cell": {"a": 9.641, "b": 7.222, "c": 17.395, "beta": 105.54}, "sites": [["C", "4e", 0, 0.1846, 0.25], ["C", "4e", 0, 0.7179, 0.25], ["C", "8f", 0.026, 0.4373, 0.4714], ["C", "8f", 0.1202, 0.0491, 0.8405], ["C", "8f", 0.1365, 0.0506, 0.7067], ["H", "8f", 0.0058, 0.3698, 0.6996], ["H", "8f", 0.0334, 0.2063, 0.098], ["H", "8f", 0.0959, 0.2718, 0.2678], ["H", "8f", 0.1146, 0.1358, 0.8911], ["H", "8f", 0.1457, 0.275, 0.0356], ["H", "8f", 0.1418, 0.138, 0.6562], ["H", "8f", 0.2155, 0.0394, 0.3583], ["H", "8f", 0.2317, 0.0382, 0.2228], ["N", "8f", 0.0085, 0.0699, 0.1814], ["N", "8f", 0.0555, 0.2924, 0.0547], ["N", "8f", 0.1312, 0.1686, 0.7743], ["S", "8f", 0.1767, 0.4838, 0.4447]], "relaxed_in": "r²SCAN+rVV10", "starting_structure": "a measured one from the Crystallography Open Database"}, "ground_state": {"method": "r²SCAN+rVV10", "program": "dft", "energy_above_hull_meV_per_atom": 187, "band_gap_eV": 1.74, "magnetic_order": "none"}, "notes_on_the_results": {"notes": ["Spin–orbit coupling doesn't change the gap in r²SCAN on this structure, and so is taken not to change HSE06's."]}, "run_times": {"this_property": ["HSE06 single point with band energies (64 atoms, 15 k-points, bands at 5 k-points): 51 s on 16 vCPUs (Intel Xeon).", "r²SCAN single point, 2 runs (64 atoms): 5 s (15 k-points) and 23 s (72 k-points) on 16 vCPUs (Intel Xeon).", "r²SCAN single point with band energies, 3 runs (64 atoms, 15 k-points): from 14 s (bands at 45 k-points) to 22 s (bands at 47 k-points) on 16 vCPUs (Intel Xeon), summing to 55 s.", "r²SCAN+SOC single point with band energies (64 atoms, 15 k-points, with a search for the band edges over many further k-points): 27 s on 16 vCPUs (Intel Xeon).", "Together these used 43 vCPU-minutes.", "Of these, the runs added for a study of the band edges with spin–orbit coupling (methods run: r²SCAN, r²SCAN+SOC) used 29 vCPU-minutes.", "A calculation may also rest on runs that weren't added for it."]}}